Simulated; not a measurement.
{"formula": "Ti3Co4As4", "space_group": "Pm", "property": "orbital make-up of the electronic states", "method": {"name": "r²SCAN, with Löwdin's projections of the states", "program": "our DFT code", "known_error": "In our tests on 61 crystals, our DFT code and VASP agreed within 0.05 eV on a centre and 1 point on a share nine times in ten, but another choice of orbitals often changes a share by 10 to 60% of itself, and typically moves a centre by 0.1 eV, or by 0.3 for an early metal's d and 0.7 for a metal's p."}, "notes": ["Our DFT code projects the states on free atoms' orbitals, made orthogonal by Löwdin's method, and our own script averages over energy, so counts and shares are approximate.", "A shell's centre is the mean energy of the middle 80% of its filled states, over all its element's atoms, and its marks are the means around their 10% and 90% points. Its count includes its share of the bonds, so a formally empty shell has one too.", "Energies are from the Fermi level, and states are counted down to −12 eV, or −17 for Ti 3d, As 4s and As 4p. A shell may have gaps between its marks, so its centre is a mean and needn't be a level. Weight in a distant band can pull a mark far out, and the centre too.", "Densities of states are of both spins, and are converged to about 5%, except beside narrow peaks and in dips. Those at the Fermi level are averaged over about 0.1 eV, so beside a steep edge they take in its tail.", "The rest of the states lies in shells that aren't named, such as most elements' outer s, or in no orbital, as between the atoms. Most metals' empty p shells aren't projected on, so their neighbours' counts and shares take in part of that weight.", "The remaining notes are on the crystal's structure and ground state.", "r²SCAN puts the magnetic metals Cr, Fe and Co too low in energy beside many of their compounds, so one that has been made can seem unstable, most of all where that element is among its competing phases.", "r²SCAN can give a metal moments that are too large, or that the real one lacks, and can choose the wrong order."], "caution": "The crystal's structure or ground state is in some doubt; see the notes after the results.", "values": {"filled_shells": {"Ti 3d": {"electrons_per_atom": 3.0, "centre_eV": -2.25, "lower_mark_eV": -6.2, "upper_mark_eV": -0.4}, "Co 3d": {"electrons_per_atom": 7.9, "centre_eV": -2.06, "lower_mark_eV": -4.3, "upper_mark_eV": -0.7}, "As 4s": {"electrons_per_atom": 1.6, "centre_eV": -12.26, "lower_mark_eV": -13.2, "upper_mark_eV": -8.8}, "As 4p": {"electrons_per_atom": 3.8, "centre_eV": -4.52, "lower_mark_eV": -6.5, "upper_mark_eV": -1.8}}, "states_at_the_fermi_level_per_eV_per_atom": 0.36, "mean_states_per_eV_per_atom_in_ranges_from_the_fermi_level": {"−1.5 to 0 eV": 0.98, "−0.3 to 0 eV": 0.47, "0 to 0.3 eV": 0.67, "0 to 1.5 eV": 0.77}, "shares_at_the_fermi_level_percent": {"Co 3d": 50, "Ti 3d": 37, "As 4p": 8, "As 4s": 1, "the rest": 4}, "states_at_the_fermi_level_per_eV_per_atom_of_its_element": {"Ti 3d": 0.5, "Co 3d": 0.51, "As 4s": 0.008, "As 4p": 0.08}}, "structure": {"cell": {"a": 6.088, "b": 3.731, "c": 6.932, "beta": 90.67}, "sites": [["Ti", "1a", 0, 0, 0], ["Ti", "1a", 0.4902, 0, 0.8664], ["Ti", "1b", 0.5387, 0.5, 0.4869], ["Co", "1a", 0.3994, 0, 0.2397], ["Co", "1a", 0.8716, 0, 0.6308], ["Co", "1b", 0.1807, 0.5, 0.7421], ["Co", "1b", 0.6696, 0.5, 0.1235], ["As", "1a", 0.2393, 0, 0.5456], ["As", "1a", 0.7802, 0, 0.3093], ["As", "1b", 0.2822, 0.5, 0.0769], ["As", "1b", 0.7875, 0.5, 0.8035]], "relaxed_in": "r²SCAN", "starting_structure": "a calculated one from the Open Quantum Materials Database"}, "ground_state": {"method": "r²SCAN", "program": "our DFT code", "energy_above_hull_meV_per_atom": 134, "magnetic_order": "antiferromagnetic", "kind_of_order_is_decided_in_this_method": false}, "notes_on_the_results": {"notes": ["Within 1.5 eV of the Fermi level the density of states, per eV and atom and averaged over about 0.1 eV, is highest (1.41) at the lower end of that range. Within 1.5 eV of the Fermi level it is lowest (0.36) at the Fermi level.", "The remaining notes are on the crystal's structure and ground state.", "The magnetic order is undecided, since the lowest states are too close to rank with confidence."]}, "run_times": {"this_property": ["Our DFT code, r²SCAN single point with density of states (22 atoms, 180 k-points, 990-point k-mesh for the density of states, spin-polarised): 9.0 min on 16 vCPUs (AMD EPYC)."]}}